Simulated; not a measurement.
{"formula": "MnSe", "space_group": "P6_3/mmc", "property": "refractive index and optical absorption", "method": {"name": "r²SCAN by independent particles, moved to HSE06's gap, without excitons, local fields, phonons or spin–orbit coupling", "program": "dft", "known_error": "We have no test on magnets, and in our tests on 54 other crystals with direct gaps over 1.2 eV, it missed the refractive index measured below the gap by 3% on average."}, "notes": ["In a magnet one shift for all transitions is crude, and those within an ion's own shell, which colour many such crystals, are missing.", "The onsets share the error of HSE06's gap. In our tests on eight chalcogenides of divalent manganese, HSE06 missed the measured gap by 0.3 eV on average, and was about 1 eV too narrow in the one oxide.", "The remaining notes are on the crystal's structure and ground state.", "A real form can lie above another if it is made at high pressure or temperature. DFT can also misrank two forms, as r²SCAN puts rutile above anatase, and hcp Co above bcc.", "The competing phase MnSe in space group F-43m has its ions in tetrahedra, and isn't the usual form, which is rock salt.", "r²SCAN can choose the wrong magnetic order, or give one to a crystal that really has none."], "caution": "The crystal's structure or ground state is in some doubt; see the notes after the results.", "values": {"refractive_index_at_long_wavelengths": 2.91, "electronic_permittivity": 8.45, "refractive_index_at_589_nm": 3.24, "refractive_index_at_589_nm_by_polarisation": {"across c": 3.22, "along c": 3.26}, "birefringence_at_long_wavelengths": 0.049, "birefringence_at_589_nm": 0.039, "abbe_number": null, "onset_of_direct_absorption_at_1_per_μm_eV": 2.69, "onset_above_band_gap_eV": 0.58, "onset_of_direct_absorption_at_10_per_μm_eV": 2.82, "direct_absorption_at_589_nm_per_μm": 0, "efficiency_of_an_ideal_solar_cell_0.5_μm_thick_by_direct_absorption_percent": 6.7}, "measured": ["Measured on MnSe (α, Fm-3m): electronic permittivity 8 (between 0.1 and 1.0 eV, infrared reflectivity dispersion analysis).", "Measured on MnSe (Fm-3m): refractive index 3.12 (at 589 nm).", "Measured on MnSe (cubic, Fm-3m): refractive index 2.697.", "Measured on MnSe (Fm-3m): refractive index 2.83 (long-wavelength limit, n infinity)."], "structure": {"cell": {"a": 3.812, "c": 6.272}, "sites": [["Mn", "2a", 0, 0, 0], ["Se", "2c", "1/3", "2/3", 0.25]], "relaxed_in": "r²SCAN", "starting_structure": "a calculated one from the Materials Project"}, "ground_state": {"method": "r²SCAN", "program": "dft", "energy_above_hull_meV_per_atom": 14, "magnetic_order": "antiferromagnetic"}, "notes_on_the_results": {"notes": ["Every transition is moved up by 1.01 eV, which makes the least direct gap 2.65 eV, as in HSE06. The band gap in HSE06 is 2.11 eV, and without phonons nothing is absorbed between the two.", "The transition across r²SCAN's least direct gap, at A, is allowed: its Kane energy 2|p|²/m is 2.80 eV, as a mean over polarisations (4.2 across c and 0.00 along c). That is summed over the 2 transitions within about 0.03 eV of the lowest.", "Some polarisation reaches 1 per μm at 2.67 eV, and at 2.76 eV all of them do, a spread of 0.09 eV. By axis, it is first reached at 2.67 eV across c and 2.76 eV along c.", "Up to 10 eV, the mean ε₂, smoothed, has peaks of 10 at 3.2 eV and 13 at 4.6 eV.", "The mean index rises by 0.4032 from 656 to 486 nm, for an Abbe number of 5.6, which doesn't count, since the crystal absorbs at or near those wavelengths.", "Sunlight (AM1.5G) offers 12.3 mA/cm² above the band gap of 2.11 eV, of which a film 500 nm thick on a mirror, with no reflection at its front, absorbs 4.1 by direct transitions. With only the radiative loss of a perfect absorber with that gap, a film's efficiency would be 6.7%. With so indirect a gap a real film also absorbs with a phonon's help, as silicon does, and could be far more efficient.", "The remaining notes are on the crystal's structure and ground state.", "The crystal lies 14 meV per atom above another structure of this formula, a measured one (COD 1010117) in space group F-43m.", "Without a U, the gap in r²SCAN of a compound with moments on an open d shell can be several times too narrow."]}, "run_times": {"this_property": ["HSE06 single point with band energies (4 atoms, 144 k-points, bands at 2 k-points, spin-polarised): 24 s on 16 vCPUs (AMD EPYC).", "r²SCAN single point with independent-particle optics, 2 runs (4 atoms, 600 k-points, spin-polarised): 34 s (1 k-point for the optics, 18 empty bands) and 8.1 min (27 empty bands) on 4 vCPUs (AMD EPYC).", "Together these used 41 vCPU-minutes."]}}